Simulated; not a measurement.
{"series": "Defects on O's site in rutile GeO2, at a charge of 0, as scatterers of heat", "what_changes": "the guest", "about": "These values are gathered from the members' own records, and the series may have further members that aren't given here. A pair of members is compared in the methods that have both. The methods disagree on it if two put it in opposite orders, each by more than any stated margin, and it's otherwise too close to tell if one is within that margin. Signs are counted likewise. A percentage is null where the mean size is within the margin. Agreement between methods doesn't show that they're right.", "quantities": [{"quantity": "the thermal resistivity that 1e20 defects per cm³ add at 300 K, in m K/kW", "methods_and_checks": ["Each value is from VASP's force constants in that method, our T-matrix for one defect, and phono3py's Boltzmann equation, with our own sum over the three lowest branches. HSE06 and PBEsol take part of their force constants from r²SCAN, so the three aren't independent. Scattering by free carriers is left out, and for dopants that give them the measured added resistivity is typically four times r²SCAN's. For other impurities r²SCAN's is typically off by a factor of 1.6, either way. Both missed our pass mark of 1.5. Defects nearly always lower the conductivity, so the tally of signs says little here."], "members": [{"member": "a vacancy", "r²SCAN": 8.4, "HSE06": 8.14, "PBEsol": 10.3}, {"member": "C", "r²SCAN": 2.93, "HSE06": 2.79, "PBEsol": 3.84}, {"member": "N", "r²SCAN": 0.496, "HSE06": 0.467, "PBEsol": 0.786}, {"member": "S", "r²SCAN": 5.31, "HSE06": 5.11, "PBEsol": 5.46}], "agreement": {"all methods": {"on_each_member's_sign": {"agree": 4, "disagree": 0}, "on_each_pair's_order": {"agree": 6, "disagree": 0}}, "HSE06 against r²SCAN": {"on_each_member's_sign": {"agree": 4, "disagree": 0}, "on_each_pair's_order": {"agree": 6, "disagree": 0}, "mean_difference": -0.157, "mean_absolute_difference_as_percent_of_the_mean_size": 3.7, "mean_absolute_difference_in_changes_between_members_as_percent_of_their_mean_size": 2.9}, "PBEsol against r²SCAN": {"on_each_member's_sign": {"agree": 4, "disagree": 0}, "on_each_pair's_order": {"agree": 6, "disagree": 0}, "mean_difference": 0.813, "mean_absolute_difference_as_percent_of_the_mean_size": 19.0, "mean_absolute_difference_in_changes_between_members_as_percent_of_their_mean_size": 22.5}}}, {"quantity": "the fall in the conductivity, as a mean over directions, at 300 K with 1e20 defects per cm³, in per cent", "methods_and_checks": ["Each value is from VASP's force constants in that method, our T-matrix for one defect, and phono3py's Boltzmann equation, with our own sum over the three lowest branches. HSE06 and PBEsol take part of their force constants from r²SCAN, so the three aren't independent. Scattering by free carriers is left out, and for dopants that give them the measured added resistivity is typically four times r²SCAN's. For other impurities r²SCAN's is typically off by a factor of 1.6, either way. Both missed our pass mark of 1.5. Defects nearly always lower the conductivity, so the tally of signs says little here."], "members": [{"member": "a vacancy", "r²SCAN": 30.9, "HSE06": 29.6, "PBEsol": 31.6}, {"member": "C", "r²SCAN": 13.5, "HSE06": 12.6, "PBEsol": 14.7}, {"member": "N", "r²SCAN": 2.6, "HSE06": 2.4, "PBEsol": 3.4}, {"member": "S", "r²SCAN": 22.0, "HSE06": 20.9, "PBEsol": 19.7}], "agreement": {"margin": 1.0, "all methods": {"on_each_member's_sign": {"agree": 4, "disagree": 0}, "on_each_pair's_order": {"agree": 6, "disagree": 0}}, "HSE06 against r²SCAN": {"on_each_member's_sign": {"agree": 4, "disagree": 0}, "on_each_pair's_order": {"agree": 6, "disagree": 0}, "mean_difference": -0.875, "mean_absolute_difference_as_percent_of_the_mean_size": 5.1, "mean_absolute_difference_in_changes_between_members_as_percent_of_their_mean_size": 3.7}, "PBEsol against r²SCAN": {"on_each_member's_sign": {"agree": 4, "disagree": 0}, "on_each_pair's_order": {"agree": 6, "disagree": 0}, "mean_difference": 0.1, "mean_absolute_difference_as_percent_of_the_mean_size": 7.2, "mean_absolute_difference_in_changes_between_members_as_percent_of_their_mean_size": 11.3}}}, {"quantity": "the guest's mean stiffness against being moved alone, as a change in per cent from that of the atom that it replaces", "methods_and_checks": ["Each value is from VASP's force constants in that method, our T-matrix for one defect, and phono3py's Boltzmann equation, with our own sum over the three lowest branches. HSE06 and PBEsol take part of their force constants from r²SCAN, so the three aren't independent. Scattering by free carriers is left out, and for dopants that give them the measured added resistivity is typically four times r²SCAN's. For other impurities r²SCAN's is typically off by a factor of 1.6, either way. Both missed our pass mark of 1.5."], "members": [{"member": "C", "r²SCAN": 12.0, "HSE06": 12.0, "PBEsol": 13.0}, {"member": "N", "r²SCAN": 9.0, "HSE06": 9.0, "PBEsol": 10.0}, {"member": "S", "r²SCAN": 29.0, "HSE06": 29.0, "PBEsol": 27.0}], "agreement": {"margin": 2.0, "all methods": {"on_each_member's_sign": {"agree": 3, "disagree": 0}, "on_each_pair's_order": {"agree": 3, "disagree": 0}}, "HSE06 against r²SCAN": {"on_each_member's_sign": {"agree": 3, "disagree": 0}, "on_each_pair's_order": {"agree": 3, "disagree": 0}, "mean_difference": 0.0, "mean_absolute_difference_as_percent_of_the_mean_size": 0.0, "mean_absolute_difference_in_changes_between_members_as_percent_of_their_mean_size": 0.0}, "PBEsol against r²SCAN": {"on_each_member's_sign": {"agree": 3, "disagree": 0}, "on_each_pair's_order": {"agree": 3, "disagree": 0}, "mean_difference": 0.0, "mean_absolute_difference_as_percent_of_the_mean_size": 8.0, "mean_absolute_difference_in_changes_between_members_as_percent_of_their_mean_size": 15.0}}}]}